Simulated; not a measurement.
{"formula": "Mg3HgO4", "space_group": "Pmn2_1", "property": "large polarons", "method": {"name": "r²SCAN, by Fröhlich's model and Feynman's solution of it, from the band masses, the Born charges and the vibrations at Γ", "program": "dft", "known_error": "In our tests on six simple semiconductors and halides, the electrons' coupling lay within 20% of the value that follows from measurements in five (listed by Devreese, arXiv:cond-mat/0004497) and was half of it in CuCl (whose measured phonon we took from memory), and holes, edges of d or f bands and compounds of Pb, Bi or Po weren't tested."}, "notes": ["Spin–orbit coupling is left out. Where an edge is made of the levels of Hg, other than s levels, it can change that carrier's mass severalfold, and the other values change with the mass.", "Masses are in electron masses, at the polar phonons' energy from each band edge, and α is the Fröhlich coupling. The model leaves out short-range forces, which can trap a carrier whatever its α.", "Here k is in the reciprocal vectors of the cell that is given.", "The remaining notes are on the crystal's structure and ground state.", "The gap in r²SCAN is typically 20 to 30% too narrow, by our tests."], "values": {"electron_frohlich_coupling": 1.27, "electron_polaron_binding_meV": 80, "electron_polaron_mass_m_e": 0.42, "hole_frohlich_coupling": 3.75, "hole_polaron_binding_meV": 247, "hole_polaron_mass_m_e": null, "mean_longitudinal_polar_phonon_meV": 62}, "structure": {"cell": {"a": 6.709, "b": 5.802, "c": 5.372}, "sites": [["Mg", "2a", 0, 0.1748, 0], ["Mg", "4b", 0.2488, 0.6645, 0.9991], ["Hg", "2a", 0, 0.8349, 0.4976], ["O", "2a", 0, 0.2065, 0.3661], ["O", "2a", 0, 0.8409, 0.9268], ["O", "4b", 0.225, 0.3499, 0.8647]], "relaxed_in": "r²SCAN", "starting_structure": "a calculated one from the Alexandria database"}, "ground_state": {"method": "r²SCAN", "program": "dft", "energy_above_hull_meV_per_atom": 128, "magnetic_order": "none"}, "notes_on_the_results": {"notes": ["ε∞ is 3.81 and ε₀ is 8.43, and 1/ε∞ − 1/ε₀, as a mean over directions, is 0.144. The longitudinal polar modes that screen most lie between 16 and 82 meV. One mean stands for them only roughly.", "Electrons, at Γ: the conductivity mass is 0.33, and α uses ⟨√m⟩² = 0.33. Summed over the polar modes, α is 1.27, and with a mean phonon of 62 meV the length √(ħ/2mω) is 13.7 Å. The polaron is bound by 79.7 meV, and its mass is 0.42.", "Holes, at the zone-boundary point k = (0.5, 0, 0.5): the conductivity mass is 1.9, and α uses ⟨√m⟩² = 3.0, over 2 bands. Summed over the polar modes, α is 3.75, and with a mean phonon of 62 meV the length √(ħ/2mω) is 4.5 Å. The polaron is bound by 247 meV, and its mass is 14. With the band's anisotropy, the coupling is taken to add to the polaron's mass as α = 6.18 would in a round band. The bands' mixing, which is left out, would make the polaron heavier. By direction and band, the masses run from about 0.63 to 13 or more, so one mass stands for them only roughly. The polaron's mass counts as no value, since at so strong a coupling it rises steeply with any error in α, and the carrier may trap itself. Another valley at Γ, 0.06 eV further from the gap, is left out."]}, "run_times": {"this_property": ["r²SCAN DFPT Γ-point phonons, permittivity and Born charges with their ground state (16 atoms, 72 k-points, further k-points of its own for the field's response): 7 s on one H100 GPU.", "r²SCAN single point with band energies, 4 runs (16 atoms, 48 k-points): from 15 s (bands at 4 k-points) to 27 s (bands at 56 k-points) on 4 vCPUs (Intel Xeon), summing to 83 s.", "Together these used 5.5 vCPU-minutes and 7 s of an H100."]}}